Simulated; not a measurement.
{"material": "amorphous Hf₅₅Zr₂₉Si₁₆ oxide", "family": "amorphous high-κ oxides", "design": {"base": "Hf", "second": "Zr", "second_percent": 29, "third": "Si", "third_percent": 16, "fourth": null, "fourth_percent": 0, "nitrogen": 0}, "nominal_atomic_percent": {"Hf": 18.33, "O": 66.67, "Si": 5.33, "Zr": 9.67}, "method": "One cell of this glass, which learned potentials quenched from the melt and DFT then relaxed. One cell's values scatter about the glass's. Springs kept the hot anions from pairing. So fast a quench leaves more disorder than a real glass has, and the composition may really crystallise or unmix. VASP then calculated the cells in r²SCAN+rVV10 at one k-point, without spin. A cell counts as relaxed if no force is over 0.15 eV/Å. A learned potential proposes how the ions follow a strain or a field, and directions in which it slides are pinned. That can leave one cell's modulus a fifth too high. The moduli are Voigt's averages, an upper bound. Neighbours are counted within 1.32 times the cation's usual distance to its three nearest anions, and their means are over the cations. The mean bond length averages each kind of bond's median. The formation energy is from the elements' crystals and molecules, whose runs had their own cutoff and k-meshes, with no correction. The electrons' responses are plain r²SCAN's. The spectrum is of independent electrons on a finer mesh, with the empty bands raised by HSE06's shift. Tauc's line is fitted where α is 30,000 to 200,000 per cm, and no gap is given where it ends well below the cells' lowest transitions. The index is at 633 nm, from ε∞ in a finite field, with that spectrum's dispersion.", "check_against_measurements": {"summary": "Against measurements on dense films and bulk glasses of oxides and oxynitrides, this method's mean error, and its root-mean-square error in a change, were: density 1% low and 5% (45 cases); Young's modulus 18% low and 21% (29 cases); index 1% high and 3% (34 cases); dielectric constant κ 3% low and 37% (76 cases); Tauc gap 13% low and 23% (31 cases, and 1 with no value). Over amorphous materials of all sorts, they were 1% high and 2% for 50 bond lengths, and 1% high and 13% for 53 coordination numbers. No formation energy or thermal conductivity was compared.", "properties": {"density": {"bar": "met", "least_change_taken_as_resolved": "12%"}, "Young's modulus": {"bar": "missed, with an error in a change of 21% (23% among films), against a bar of 11% and 64% for predicting no change", "least_change_taken_as_resolved": "26%"}, "refractive index": {"bar": "missed, with an error in a change of 4.1% among films, against a bar of 3.5% and 19% for predicting no change", "least_change_taken_as_resolved": "7%"}, "dielectric constant κ": {"bar": "missed, with an error in a change of 37% (45% among films), against a bar of 15% and 90% for predicting no change", "least_change_taken_as_resolved": "57%"}, "Tauc gap": {"bar": "missed, with an error in a change of 23%, against a bar of 9% and 39% for predicting no change", "least_change_taken_as_resolved": "26%"}, "mean bond length": {"bar": "missed, with an error in a change of 2.7% among films, against a bar of 2% and 22% for predicting no change", "least_change_taken_as_resolved": "4%"}, "mean coordination number": {"bar": "missed, with an error in a change of 13% (15% among films), against a bar of 10% and 69% for predicting no change", "least_change_taken_as_resolved": "17%"}}}, "atoms_in_the_cell": {"Hf": 18, "O": 66, "Si": 5, "Zr": 10}, "density_g_per_cm3": 7.304, "youngs_modulus_gpa": 107.308, "mean_coordination": 6.152, "mean_bond_length_angstrom": 2.069, "formation_energy_ev_per_atom": -3.568, "static_dielectric_constant": 18.996, "refractive_index": 2.061, "tauc_gap_ev": 5.335, "bulk_modulus_gpa": 113.816, "shear_modulus_gpa": 39.955, "electronic_dielectric_constant": 4.126, "hse06_gap_between_levels_at_gamma_ev": 5.034, "failures": [], "structure_from_the_learned_potential": {"cubic_cell_side_angstrom": 10.673, "positions_angstrom": {"Hf": [[10.491, 1.747, 9.218], [1.71, 1.011, 5.705], [1.627, 9.731, 0.281], [8.215, 5.983, 10.325], [5.94, 0.073, 2.83], [0.688, 8.601, 5.895], [2.355, 6.623, 2.652], [2.883, 9.789, 3.22], [5.514, 10.067, 10.515], [5.931, 7.044, 1.729], [7.687, 2.842, 1.808], [4.646, 3.781, 2.851], [3.442, 6.688, 5.629], [0.315, 4.703, 0.562], [10.255, 5.957, 4.63], [1.25, 4.143, 7.858], [8.716, 10.541, 0.3], [8.649, 9.196, 7.938]], "O": [[0.081, 5.26, 6.647], [7.347, 10.003, 9.622], [6.773, 2.842, 8.58], [4.627, 10.282, 4.41], [6.922, 4.229, 3.093], [8.101, 6.993, 1.487], [5.264, 8.824, 8.968], [6.997, 8.591, 6.961], [9.621, 10.663, 8.892], [2.646, 1.11, 3.824], [6.242, 9.032, 1.465], [7.277, 3.533, 6.219], [6.631, 3.502, 0.291], [1.55, 8.508, 2.043], [4.058, 0.108, 7.425], [5.381, 6.01, 6.309], [8.945, 1.753, 3.169], [9.832, 4.023, 4.322], [5.088, 1.425, 9.957], [1.138, 9.956, 4.448], [0.232, 6.018, 2.648], [2.57, 2.811, 5.388], [4.21, 10.389, 1.786], [3.397, 7.983, 3.958], [8.76, 7.688, 9.335], [0.729, 2.774, 2.663], [9.817, 8.022, 4.135], [9.007, 9.745, 2.298], [6.19, 6.501, 10.319], [8.425, 5.871, 5.624], [9.786, 5.127, 9.129], [1.729, 5.562, 9.206], [10.094, 7.834, 7.295], [9.048, 4.33, 1.032], [4.982, 3.822, 4.908], [6.638, 0.954, 6.717], [3.461, 10.123, 9.921], [2.205, 5.278, 1.102], [1.623, 0.474, 1.74], [3.394, 5.361, 3.823], [4.333, 3.817, 9.621], [7.084, 0.779, 1.193], [3.213, 2.774, 1.87], [4.689, 2.714, 7.106], [2.07, 7.487, 7.024], [10.355, 9.267, 0.345], [4.964, 5.113, 1.464], [10.029, 2.957, 7.674], [4.024, 6.735, 8.716], [1.719, 8.286, 9.524], [10.594, 1.533, 4.969], [6.115, 6.789, 3.674], [7.403, 5.586, 8.33], [9.555, 9.894, 6.126], [1.457, 0.695, 9.721], [0.948, 3.311, 9.92], [3.005, 4.824, 6.741], [10.433, 6.637, 0.262], [9.342, 1.747, 0.199], [1.39, 6.834, 4.802], [4.431, 8.321, 6.497], [5.797, 2.052, 2.837], [1.842, 2.14, 7.652], [1.697, 10.045, 6.967], [7.214, 10.237, 4.423], [3.875, 7.308, 1.197]], "Si": [[3.805, 3.587, 6.008], [10.204, 2.593, 3.784], [2.08, 1.841, 2.469], [6.351, 2.484, 7.054], [5.701, 2.955, 9.809]], "Zr": [[9.188, 10.36, 4.227], [9.906, 7.886, 1.957], [5.675, 9.967, 6.098], [3.771, 5.692, 10.448], [3.29, 1.268, 8.846], [6.653, 5.281, 4.836], [8.803, 4.58, 7.272], [0.273, 7.007, 8.926], [3.271, 8.797, 8.17], [5.928, 7.031, 8.073]]}}, "structure_relaxed_by_dft": {"cubic_cell_side_angstrom": 10.656, "positions_angstrom": {"Hf": [[10.466, 1.75, 9.216], [1.76, 0.985, 5.727], [1.643, 9.706, 0.298], [8.226, 6.015, 10.288], [5.932, 0.059, 2.813], [0.677, 8.585, 5.897], [2.347, 6.599, 2.647], [2.897, 9.76, 3.223], [5.492, 10.047, 10.481], [5.926, 7.021, 1.71], [7.699, 2.823, 1.787], [4.657, 3.769, 2.824], [3.426, 6.671, 5.615], [0.311, 4.724, 0.529], [10.249, 5.949, 4.62], [1.255, 4.134, 7.853], [8.695, 10.514, 0.294], [8.623, 9.209, 7.902]], "O": [[0.106, 5.259, 6.631], [7.328, 9.974, 9.593], [6.768, 2.865, 8.597], [4.615, 10.239, 4.395], [6.914, 4.233, 3.059], [8.086, 6.998, 1.479], [5.237, 8.828, 8.91], [6.969, 8.565, 6.944], [9.607, 10.642, 8.905], [2.691, 1.124, 3.836], [6.219, 9.014, 1.451], [7.286, 3.514, 6.212], [6.525, 3.45, 0.359], [1.541, 8.479, 2.056], [3.999, 0.14, 7.36], [5.371, 6.0, 6.287], [8.942, 1.748, 3.182], [9.828, 4.009, 4.342], [5.073, 1.402, 9.904], [1.227, 9.926, 4.485], [0.221, 5.999, 2.636], [2.566, 2.804, 5.422], [4.194, 10.375, 1.761], [3.423, 7.935, 3.924], [8.778, 7.715, 9.306], [0.748, 2.765, 2.679], [9.828, 8.038, 4.145], [8.955, 9.722, 2.297], [6.197, 6.509, 10.287], [8.421, 5.869, 5.588], [9.812, 5.14, 9.1], [1.73, 5.551, 9.215], [10.024, 7.799, 7.236], [9.006, 4.343, 0.97], [4.987, 3.806, 4.88], [6.66, 0.925, 6.77], [3.444, 10.105, 9.889], [2.19, 5.252, 1.106], [1.622, 0.448, 1.785], [3.38, 5.323, 3.816], [4.286, 3.802, 9.593], [7.065, 0.772, 1.18], [3.23, 2.753, 1.841], [4.715, 2.715, 7.091], [2.026, 7.449, 7.029], [10.351, 9.273, 0.37], [4.932, 5.141, 1.455], [9.998, 2.965, 7.671], [4.007, 6.728, 8.677], [1.711, 8.265, 9.525], [10.628, 1.508, 4.97], [6.111, 6.795, 3.665], [7.418, 5.589, 8.313], [9.547, 9.906, 6.128], [1.442, 0.71, 9.768], [0.946, 3.308, 9.897], [3.015, 4.816, 6.741], [10.418, 6.658, 0.246], [9.319, 1.751, 0.223], [1.401, 6.826, 4.784], [4.382, 8.314, 6.457], [5.807, 2.037, 2.844], [1.794, 2.117, 7.658], [1.644, 10.009, 7.03], [7.183, 10.234, 4.431], [3.845, 7.316, 1.146]], "Si": [[3.823, 3.586, 5.999], [10.211, 2.575, 3.807], [2.1, 1.831, 2.478], [6.372, 2.468, 7.066], [5.656, 2.946, 9.799]], "Zr": [[9.149, 10.344, 4.225], [9.903, 7.886, 1.947], [5.644, 9.952, 6.098], [3.718, 5.698, 10.414], [3.246, 1.262, 8.847], [6.645, 5.275, 4.808], [8.805, 4.585, 7.243], [0.28, 7.012, 8.865], [3.24, 8.78, 8.147], [5.915, 7.018, 8.056]]}}, "run_times": ["melt and quench on the learned potential PET-MAD-S 1.6 (with VASP's single points, to correct its pressure), 6 runs (99 to 102 atoms): 8,318 to 9,343 s each on 4 vCPUs (AMD EPYC).", "r²SCAN+rVV10 relaxation in VASP, 6 runs (99 to 102 atoms): 233 to 593 s each on 16 vCPUs (AMD EPYC, Intel Xeon).", "r²SCAN response to a field in VASP, 4 runs (99 to 102 atoms): 880 to 2,900 s each on 16 vCPUs (AMD EPYC, Intel Xeon).", "r²SCAN+rVV10 force constants in VASP, 4 runs (99 to 102 atoms): 787 to 856 s each on 16 vCPUs (AMD EPYC).", "r²SCAN+rVV10 elastic constants in VASP, 6 runs (99 to 102 atoms): 743 to 1,085 s each on 16 vCPUs (AMD EPYC, Intel Xeon).", "HSE06 levels in VASP, 4 runs (99 to 102 atoms): 174 to 294 s each on 16 vCPUs (AMD EPYC, Intel Xeon).", "r²SCAN optical spectrum in VASP, 4 runs (99 to 102 atoms): 533 to 935 s each on 16 vCPUs (AMD EPYC, Intel Xeon)."]}